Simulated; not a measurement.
{"formula": "Ba2Au4Sn3Ge", "space_group": "P-4m2", "property": "Bader charges", "method": {"name": "r²SCAN, with Bader's analysis of the density", "program": "our DFT code", "known_error": "In our tests on over 100 crystals, our DFT code's and VASP's mean charges of an element differed by 0.01 e in the median, and by about 0.3 e at most, in perchlorates, where our DFT code's match a calculation with all the electrons."}, "notes": ["Sites are numbered by element in the order of the structure's list, and are given only where an element's atoms differ by 0.05 e or more.", "A Bader charge is not an oxidation state: in a salt it's usually smaller, and in an alloy it also counts how the atoms share the space.", "Our own script averages the atoms' charges, and gives any maximum of the density on a bond between two like atoms of a non-metal or metalloid to those atoms.", "Electrons between the atoms, as in an electride, count as an atom's unless the density has a maximum there.", "The values leave out spin–orbit coupling."], "values": {"mean_charges_e": {"Ba": 1.32, "Au": -0.93, "Sn": 0.34, "Ge": 0.05}, "charges_of_unlike_sites_e": {"Au1": -0.84, "Au2": -0.84, "Au3": -1.01}, "mean_basin_volumes_Å3": {"Ba": 26.8, "Au": 27.3, "Sn": 23.7, "Ge": 21.6}}, "structure": {"cell": {"a": 4.815, "c": 11.021}, "sites": [["Ba", "2g", 0, 0.5, 0.2497], ["Au", "1a", 0, 0, 0], ["Au", "1b", 0.5, 0.5, 0], ["Au", "2g", 0, 0.5, 0.6216], ["Sn", "1c", 0.5, 0.5, 0.5], ["Sn", "2g", 0, 0.5, 0.8725], ["Ge", "1d", 0, 0, 0.5]], "relaxed_in": "r²SCAN", "starting_structure": "a calculated one from the Alexandria database"}, "ground_state": {"method": "r²SCAN", "program": "our DFT code", "energy_above_hull_meV_per_atom": 14, "magnetic_order": "none"}, "run_times": {"this_property": ["Our DFT code, r²SCAN single point with Bader charges (10 atoms, 384 k-points): 50 s on 4 vCPUs (AMD EPYC)."]}}